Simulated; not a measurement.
{"material": "amorphous Pb₄₅Nb₂₇Hf₂₀Bi₈ oxide", "nominal_atomic_percent": {"Bi": 3.02, "Hf": 7.56, "Nb": 10.21, "O": 62.19, "Pb": 17.01}, "how_its_cells_were_made": "The learned potential PET-MAD-S 1.6 cooled 6 melts of about 100 atoms (starting temperature 3800 to 4500 K) at 84 to 99 K/ps, with its pressure corrected to DFT's, to 45% of their starting temperature, and then to 300 K in a few ps. VASP, in r²SCAN+rVV10 without spin, then relaxed each glass's atoms and volume at 0 K. Springs kept the hot anions from pairing. So fast a quench leaves more disorder than a real glass has, and the composition may really crystallise or unmix.", "cell": "Number 3 of 6. One cell's values scatter about the glass's.", "atoms_in_the_cell": {"Bi": 3, "Hf": 7, "Nb": 11, "O": 63, "Pb": 17}, "structure": {"method": "A learned potential's quench, last relaxed in r²SCAN+rVV10 by our DFT code.", "cubic_cell_side_angstrom": 11.84, "positions_angstrom": {"Bi": [[9.3, 9.26, 11.37], [8.12, 9.68, 3.5], [10.97, 4.39, 6.74]], "Hf": [[6.33, 10.88, 0.75], [0.45, 5.07, 3.69], [3.28, 9.01, 11.7], [2.92, 6.96, 2.42], [7.5, 1.06, 3.09], [8.75, 3.28, 9.05], [5.15, 4.33, 2.59]], "Nb": [[6.69, 6.02, 8.74], [9.72, 6.36, 9.49], [0.11, 8.83, 2.37], [2.35, 3.31, 1.6], [5.99, 10.72, 9.2], [9.27, 1.23, 11.54], [5.5, 3.02, 8.1], [4.9, 2.07, 4.57], [6.92, 9.04, 6.62], [3.71, 8.32, 8.63], [11.58, 1.37, 8.41]], "O": [[5.9, 2.28, 2.78], [5.12, 0.39, 0.0], [1.98, 8.54, 1.39], [10.51, 8.83, 3.62], [0.84, 10.46, 2.88], [6.09, 9.34, 5.07], [2.44, 5.12, 3.06], [6.81, 4.4, 9.7], [1.5, 4.73, 0.42], [9.87, 2.52, 7.44], [6.46, 11.11, 2.75], [0.55, 3.22, 7.83], [1.19, 0.87, 6.89], [4.06, 4.16, 0.87], [0.66, 5.6, 5.59], [6.53, 1.19, 4.96], [3.31, 8.18, 3.91], [8.05, 9.51, 1.19], [7.97, 7.25, 9.59], [3.81, 6.96, 0.47], [3.55, 7.06, 7.27], [5.49, 0.55, 8.87], [2.31, 9.41, 7.97], [7.39, 10.59, 7.83], [8.58, 5.22, 8.1], [4.94, 6.34, 2.75], [0.7, 0.67, 9.78], [7.83, 0.75, 1.01], [9.97, 11.36, 11.3], [5.56, 4.84, 7.46], [8.84, 2.56, 3.4], [0.65, 3.29, 2.52], [5.14, 4.04, 4.63], [8.9, 11.58, 3.87], [5.24, 6.97, 9.44], [11.06, 9.21, 0.8], [10.34, 2.18, 0.81], [2.16, 10.34, 5.32], [4.49, 2.97, 9.64], [2.22, 1.8, 0.54], [10.47, 5.24, 2.86], [11.52, 3.32, 4.94], [5.24, 9.38, 7.79], [10.19, 1.87, 9.83], [10.11, 6.9, 11.22], [0.77, 7.08, 3.07], [7.9, 2.21, 10.59], [6.99, 4.71, 1.96], [10.71, 11.7, 7.73], [2.63, 7.85, 10.13], [10.86, 7.27, 8.37], [7.15, 10.54, 10.68], [7.26, 2.38, 7.86], [8.66, 9.23, 5.9], [4.42, 9.82, 10.04], [4.53, 2.36, 6.65], [10.2, 4.54, 9.9], [6.82, 7.17, 6.97], [3.61, 0.76, 4.78], [2.29, 10.72, 11.58], [3.51, 2.74, 3.05], [11.61, 9.21, 6.46], [5.04, 9.32, 0.88]], "Pb": [[0.03, 9.53, 8.63], [0.54, 11.81, 0.47], [5.03, 6.25, 5.57], [1.9, 2.83, 5.99], [8.45, 4.72, 3.67], [5.92, 2.59, 11.69], [10.99, 4.69, 0.47], [3.12, 5.37, 10.79], [10.91, 1.77, 3.25], [6.07, 7.1, 0.89], [3.29, 10.44, 3.38], [1.87, 7.97, 5.77], [0.01, 11.12, 5.31], [8.49, 0.64, 6.62], [3.24, 0.68, 10.45], [3.2, 11.53, 6.87], [10.24, 7.68, 5.7]]}}, "density": {"method": "The volume that VASP's r²SCAN+rVV10 gave after the learned potential's quench.", "known_error": "It was 4% from the measured density (root mean square) in 45 oxide glasses and dense films.", "g_per_cm3": 7.43}, "thermal_conductivity": {"method": "Calculated by the harmonic theory of Allen and Feldman, in r²SCAN+rVV10 without spin, by our plane-wave PAW DFT code. That relaxed the cell's atoms again at its volume, to 0.003 eV/Å, and found its force constants by perturbation theory, at 500 eV and Γ. They were interpolated to 4×4×4 wavevectors, with the long-ranged forces of the Born charges. A mode's diffusivity sums its couplings to the others by the heat flux, and we gave that sum's delta function a Gaussian's standard deviation of 0.84 meV, which is four spacings of the lower half of the modes. The modes have Bose–Einstein statistics, and the structure is frozen at every temperature. Anharmonicity, the long free paths of sound waves, any electrons' heat and a film's interfaces are left out.", "known_error": "It usually reads low, and it failed its check on films. For about 55 bulk oxide glasses at room temperature, it gave a median 0.8 of the measured value, and 0.65 to 1.1 for eight in ten. About a quarter of those were measured as diffusivities, which we multiplied by our own heat capacities. For 19 oxide and nitride films the median was 0.8 too, but that range was 0.5 to 1.6, and it predicted the changes between one laboratory's films no better than assuming none. In–Zn and In–Ga–Zn oxides read 0.45 to 0.75, and no oxide of Hf or Zr could be checked. Other temperatures are nearly unchecked, and the cold values can be much lower still, as Si₃N₄'s was at 100 K.", "cautions": ["Some of these results are doubtful; see the notes after them."], "at_300_k_w_per_m_k": 0.518, "along_x_y_and_z_at_300_k_w_per_m_k": [0.519, 0.536, 0.498], "by_temperature_w_per_m_k": {"100 K": 0.283, "150 K": 0.372, "200 K": 0.437, "250 K": 0.484, "300 K": 0.518, "400 K": 0.56, "500 K": 0.583, "600 K": 0.597}, "notes_on_the_results": {"cautions": ["In this cell, some interpolated modes away from Γ are imaginary, and are left out."]}}, "dielectric_response": {"method": "Perturbation theory in r²SCAN+rVV10 by our DFT code, on a shifted 2×2×2 mesh, with the ions' part from the harmonic modes at Γ. One soft mode can dominate that part in a cell.", "known_error": "These weren't themselves checked against measurements. In 356 oxide cells both constants were a median 2% above those of a method in VASP, whose static constant erred by about 25% against measured oxides. That one was 1.6 to 1.8 times too high for five of nine films with much La or Zr, and only 0.4 to 0.6 of the four highest measured constants, those of Nb₂O₅, SrTa₂O₆, LaLuO₃ and a bismuth borate.", "electronic_dielectric_constant": 4.78, "static_dielectric_constant": 25.8, "mean_born_charges_e": {"Bi": 4.22, "Hf": 4.91, "Nb": 5.68, "O": -2.59, "Pb": 3.15}}, "run_times": ["r²SCAN+rVV10 relaxation, perturbation theory with a field and Allen–Feldman sums in our DFT code (101 atoms): 938 s on 16 vCPUs (AMD EPYC)."]}